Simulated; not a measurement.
{"formula": "Ni4GeSi3", "space_group": "P2_1/m", "property": "core-level shift in X-ray photoemission", "of": {"line": "Si 2p", "reference": "silicon, in space group 227"}, "method": {"name": "r²SCAN without spin–orbit coupling, with a core electron lifted to the Fermi level on one atom in a supercell of 64 atoms, and the valence electrons relaxed (ΔSCF). Our own script subtracts the reference crystal's result", "program": "VASP 6.6.1, with our DFT code and pydefect 0.10.1 for a charged supercell's images", "known_error": "In our tests on 43 lines of metals it missed the measured shifts by 0.3 eV on average, and Pd's and Pt's in intermetallics were about 0.6 too high."}, "notes": ["The reference is counted from its valence band's top, so the shift is higher than it would be from its Fermi level, by up to its gap. The reference's hole is corrected for its periodic images, and that is subtracted with it.", "The sites of Si are numbered as the structure lists them, and a value without a site is the mean over its atoms.", "A positive shift is a higher binding energy than the reference's. The initial-state part is from the level's depth in the ground state, and the screening part is positive where the hole is screened less well than in the reference. Satellites, vibrations and surfaces are left out.", "The level's depth is from the crystal's own cell, and the screening part from two runs of the supercell with the same settings, with the hole and without. There the hole's atom is a species of its own, and the others may have softer PAW files.", "The reference was calculated at its measured structure."], "structure": {"cell": {"a": 5.175, "b": 3.358, "c": 11.275, "beta": 90.07}, "sites": [["Ni", "2e", 0.0057, 0.25, 0.0925], ["Ni", "2e", 0.0125, 0.25, 0.592], ["Ni", "2e", 0.4964, 0.25, 0.6533], ["Ni", "2e", 0.5126, 0.25, 0.1521], ["Ge", "2e", 0.1838, 0.25, 0.2921], ["Si", "2e", 0.183, 0.25, 0.7939], ["Si", "2e", 0.6801, 0.25, 0.9586], ["Si", "2e", 0.6818, 0.25, 0.4604]], "relaxed_in": "r²SCAN", "starting_structure": "an ordered model of a disordered alloy, made by putting other elements into a structure from the Materials Project or the Crystallography Open Database and relaxing it with the learned potential PET-OMat"}, "values": {"binding_energy_from_the_fermi_level_eV": 99.31, "binding_energy_shift_eV": 0.52, "initial_state_part_eV": 0.89, "screening_part_eV": -0.37, "binding_energy_from_the_fermi_level_by_site_eV": {"Si1": 99.32, "Si2": 99.32, "Si3": 99.3}, "binding_energy_shift_by_site_eV": {"Si1": 0.53, "Si2": 0.53, "Si3": 0.5}, "initial_state_part_by_site_eV": {"Si1": 0.93, "Si2": 0.89, "Si3": 0.85}, "screening_part_by_site_eV": {"Si1": -0.39, "Si2": -0.36, "Si3": -0.35}, "counted_from": "the Fermi level", "reference_counted_from": "the valence band's top"}, "ground_state": {"method": "r²SCAN", "program": "our DFT code", "energy_above_hull_meV_per_atom": 23, "magnetic_order": "none"}, "run_times": {"this_property": ["Our DFT code, r²SCAN DFPT permittivity and Born charges with their ground state (2 atoms, 9×9×9 k-mesh, further k-points of its own for the field's response): 3 s on 4 vCPUs (AMD EPYC).", "pydefect, image-charge correction: 2 s on 4 vCPUs (AMD EPYC).", "Its runs, timed or not, include those on its reference."]}}